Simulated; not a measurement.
{"formula": "Li2ZnSiTe4", "space_group": "I-4", "property": "relaxed structure and formation energy", "method": {"name": "r²SCAN+rVV10", "program": "dft"}, "notes": ["A learned potential took the relaxation's first steps, and DFT finished it. No distortion of lower symmetry was looked for, except any that an order of spins or orbitals brings, so the crystal may be unstable against one.", "The values with spin–orbit coupling rest on a further run, with no atom moved. All the others leave it out.", "The hull is built from a list of measured and predicted phases of these elements, in the same method. Most of those were relaxed by a learned potential and then loosely by DFT, which in a few left the potential's cell as it was.", "A label such as Li1 counts that element's sites, in the structure's order.", "The formation energy is relative to bcc Li, hcp Zn, diamond Si and trigonal Te.", "Our list of phases has no other structure of this formula, so none was compared.", "The gap in r²SCAN+rVV10 is typically 20 to 30% too narrow, by our tests.", "With spin–orbit coupling a gap in r²SCAN+rVV10 is usually too narrow, so it needn't be nearer the real one than the gap without."], "structure": {"cell": {"a": 6.333, "c": 11.489}, "sites": [["Li", "2a", 0, 0, 0], ["Li", "2c", 0, 0.5, 0.25], ["Zn", "2b", 0, 0, 0.5], ["Si", "2d", 0, 0.5, 0.75], ["Te", "8g", 0.227, 0.2631, 0.6258]], "relaxed_in": "r²SCAN+rVV10", "before_relaxation": {"source": "a calculated one from the Alexandria database", "space_group": "I-4", "cell": {"a": 6.402, "c": 11.693}, "sites": [["Li", "2a", 0, 0, 0], ["Li", "2c", 0, 0.5, 0.25], ["Zn", "2b", 0, 0, 0.5], ["Si", "2d", 0, 0.5, 0.75], ["Te", "8g", 0.2271, 0.2638, 0.6262]]}}, "values": {"formation_energy_eV_per_atom": -0.611, "energy_above_hull_meV_per_atom": 3, "cohesive_energy_eV_per_atom": 3.08, "band_gap_eV": 1.9, "gap_is_direct": false, "least_direct_gap_eV": 2.17, "density_g_per_cm3": 4.45, "volume_Å3_per_atom": 28.8, "magnetic_order": "none", "formation_energy_with_spin_orbit_eV_per_atom": -0.604, "band_gap_with_spin_orbit_eV": 1.69, "least_direct_gap_with_spin_orbit_eV": 2.11, "dimensions_of_bonding": 3, "is_polar": false, "nearest_neighbours_Å": {"Si–Te": 2.52, "Zn–Te": 2.63, "Li–Te": 2.71}, "neighbours": {"Li1": "4 Te at 2.71 Å [LiTe₄ tetrahedron, angles 107 to 115°]", "Li2": "4 Te at 2.79 Å [LiTe₄ tetrahedron, angles 105 to 119°]", "Zn": "4 Te at 2.63 Å [ZnTe₄ tetrahedron]", "Si": "4 Te at 2.52 Å [SiTe₄ tetrahedron]", "Te": "1 Si at 2.52 Å, 1 Zn at 2.63 Å and 2 Li at 2.71 and 2.79 Å"}, "lowest_mixture_of_other_formulas": [{"formula": "LiSiTe2", "space_group": "P-1", "share_of_atoms": 0.5, "formation_energy_eV_per_atom": -0.521, "structure_is_by_analogy": true}, {"formula": "ZnTe", "space_group": "F-43m", "share_of_atoms": 0.25, "formation_energy_eV_per_atom": -0.534, "structure_is_from": "the Materials Project"}, {"formula": "Li2Te", "space_group": "Fm-3m", "share_of_atoms": 0.188, "formation_energy_eV_per_atom": -1.178, "structure_is_from": "the Materials Project"}, {"formula": "Te", "share_of_atoms": 0.062}], "energy_above_that_mixture_meV_per_atom": 3}, "notes_on_the_results": {"notes": ["Through its 4 Te, each Li shares corners with 4 Li (Li–Te–Li 102°), 4 Zn and 4 Si. Through its 4 Te, Zn shares corners with 8 Li and 4 Si. Through its 4 Te, Si shares corners with 8 Li and 4 Zn.", "The relaxed crystal is itself among the listed phases, one from Alexandria.", "No moments survive from a start with parallel spins.", "The band gap is indirect, from Γ to the zone-boundary point k = (0, 0, 1). The least direct gap lies at the zone-boundary point k = (0.5, 0.5, 0). Here k is in the reciprocal axes of the conventional cell."], "on_the_method": {"known_error": "On compounds with a large volume per atom in our tests, it missed measured formation enthalpies by 0.06 eV per atom and volumes by 1.7% on average. Its competing phases and elements may have used any of our builds. Put on one zero, their energies agreed within 0.13 meV per atom in nine of ten, but about one magnetic run in fifty ended in another state."}}, "run_times": {"relaxation_and_ground_state": ["The learned potential PET-MAD, first guess at the structure, which DFT may not use (8 atoms): 10 s on 4 vCPUs (Intel Xeon).", "r²SCAN+rVV10 single point, 3 runs (8 atoms): from 8 s (32 k-points) to 14 s (200 k-points) on 4 vCPUs (AMD EPYC), summing to 32 s.", "r²SCAN+rVV10 relaxation (8 atoms, 36 k-points, 5 steps): 11 s on 4 vCPUs (AMD EPYC).", "r²SCAN+rVV10 single point with band energies, 2 runs (8 atoms, 36 k-points): 13 s (bands at 32 k-points) and 18 s (bands at 62 k-points) on 4 vCPUs (AMD EPYC).", "r²SCAN+rVV10+SOC single point with band energies, 2 runs (8 atoms, 32 k-points): 7 s (bands at 8 k-points) and 8 s (with a search for the band edges over many further k-points) on 16 vCPUs (AMD EPYC).", "Together these used 9.6 vCPU-minutes."]}}